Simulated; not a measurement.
{"compound": "Cu2(C9H18N2)2(OtBu)2", "formula": "C26H54Cu2N4O2", "g_per_mol": 581.8, "ligands_with_charges_guessed_from_their_bond_lengths": {"C9H18N2": "CC(C)N1[C-]=[N+](C(C)C)CC1, bound by 1 C", "OtBu": "CC(C)(C)[O-], bound by 1 O to 2 metal atoms"}, "crystal": "The start is a measured structure (at 173 K, Galyna G. Dubinina et al., 2008, doi:10.1021/ja802946s; COD 4107992). As it's used here, it's in P2_1/c and is made of molecules, with 2 C26H54Cu2N4O2 in a primitive cell.", "method": "Plane-wave PAW DFT in VASP 6.6.1, at 520 eV, without spin–orbit coupling. rev-vdW-DF2 relaxed the crystal, with its cell and in its starting symmetry unless a mode at Γ proved clearly unstable, and the free molecule. r²SCAN-D4, r²SCAN+rVV10 and, in all but the dearest crystals, PBE0-D4 are single points on those structures. The compound is taken to stay this crystal and to evaporate whole: melting, other crystal forms, the loss of a ligand and decomposition weren't calculated, so a value doesn't show that it can be sublimed. Each molecule is in a cube that keeps it over 9 Å from its images, with a dipole correction. The crystal's k-mesh is 2×2×1 for its energies, in a primitive cell of 8.5×11.1×16.1 Å, and repeats over at least 10.5 Å for its relaxation. PBE0's exact exchange is cut off at 7 Å in both phases. No other size of molecule was tried in the vapour. Its vibrations weren't calculated, so it has no vapour pressure, and the crystal's stability is untested.", "known_errors": ["In a check against measurements, rev-vdW-DF2 met our marks for enthalpies and temperatures, but missed our mark for changes between like compounds. They're mostly halides, carbonyls, cyclopentadienyls and β-diketonates, with no amide or alkoxide. Some vibrations, single points and gases' shapes were redone after its first scores.", "On 69 measured crystals the enthalpy's mean error was 13% in rev-vdW-DF2, 13% in r²SCAN-D4, 19% in r²SCAN+rVV10 and 11% in PBE0-D4, with biases of +8%, +3%, +17% and +3%. Part of that is the measurements', as two of one compound differ by 13% on average, in the 39 that have several. In rev-vdW-DF2 the change between 92 like pairs was off by 14 kJ/mol (81% of its mean size), with the right sign in 40 of the 53 changes of 10 kJ/mol or more.", "On 29, the kelvins at which a measured pressure is reached were off by 8%, 12%, 8% and 12%, in that order of methods, and the pressures by a mean 1.0, 1.6, 1.0 and 1.7 powers of ten. For the 16 metal-organics, hypothetical packings included, log10 of the calculated pressure over the measured one averaged +1.2, +1.9, +0.1 and +2.4, and 9 M(acac)3's entropies of sublimation were 12 to 20% too high, which r²SCAN+rVV10's high enthalpies offset.", "Hypothetical packings were off by 24% in 25 enthalpies and 15% in 6 temperatures, in rev-vdW-DF2. The worst temperature, ZrBr4's, was off by -44%.", "A second DFT program, our DFT code, repeated 44 early crystals' static energies on the same structures. It differed by a mean 1.5% in r²SCAN+rVV10, but was always lower in rev-vdW-DF2: by 4 to 7% for compounds with carbon, and by up to 18% for halides.", "In small crystals, 680 eV (six tested) or finer grids (five) moved the static energies by 0.6% at most. Another 3 Å on the least vacuum and the mesh's least repeat (eleven) moved them by up to 0.3%, or 2% in SbI3. A larger cell for the vibrations moved six crystals' entropies by up to 1.6%, and their lowest optical modes by up to 7%, but in 39 whose first cell had forces of over 0.04 eV/Å it moved the entropy by up to 6%, and in 17 of those a low mode by 10 to 58%. ", "For a random 30 early molecules of over 35 atoms, a longer search of the gas's shapes, from another seed, gained at most 0.6 kJ/mol (0.3% of the static energy). "], "spin": {"net_unpaired_electrons": "0", "about": "No other spin of the crystal's own molecule was calculated. The monomer's spin was chosen separately."}, "sublimation": [{"change": "Cu2(C9H18N2)2(OtBu)2, crystal → Cu2(C9H18N2)2(OtBu)2, gas", "static_energy_kJ_per_mol": {"rev-vdW-DF2": 183.9, "r²SCAN-D4": 162.8, "r²SCAN+rVV10": 187.8, "PBE0-D4": 157.2, "range": "30.6 kJ/mol, 18% of their mean size"}, "enthalpy_at_298_K_kJ_per_mol_guessed_as_2RT_less": {"rev-vdW-DF2": 179.0, "r²SCAN-D4": 157.8, "r²SCAN+rVV10": 182.9, "PBE0-D4": 152.2, "range": "30.7 kJ/mol, 18% of their mean size"}}, {"change": "1/2 Cu2(C9H18N2)2(OtBu)2, crystal → CuC13H27N2O (the monomer), gas", "static_energy_kJ_per_mol": {"rev-vdW-DF2": 138.1, "r²SCAN-D4": 138.9, "r²SCAN+rVV10": 153.7, "PBE0-D4": 128.7, "range": "25.0 kJ/mol, 18% of their mean size"}, "enthalpy_at_298_K_kJ_per_mol_guessed_as_2RT_less": {"rev-vdW-DF2": 133.1, "r²SCAN-D4": 134.0, "r²SCAN+rVV10": 148.8, "PBE0-D4": 123.7, "range": "25.1 kJ/mol, 19% of their mean size"}}], "parts_of_the_first_static_energy_kJ_per_mol": {"parting_the_rigid_molecules_in_rev-vdW-DF2": 192.2, "their_relaxing_in_the_gas_in_rev-vdW-DF2": -8.3, "the_D4_term_of_r²SCAN-D4": 110.9, "the_D4_term_of_PBE0-D4": 174.2}, "in_rev-vdW-DF2": {"mean_bonds_Å": {"measured": {"Cu–C": 1.858, "Cu–O": 1.969}, "relaxed_crystal": {"Cu–C": 1.841, "Cu–O": 1.977}, "gas": {"Cu–C": 1.838, "Cu–O": 1.97}}, "crystal": {"density_g_per_cm3": 1.272, "short_contacts_between_molecules_Å": {"H···H": 2.18, "C···H": 2.86, "O···H": 2.65, "Cu···C": 4.13}, "space_group": "P2_1/c", "hall_symbol": "-P 2ybc", "cell_Å_and_degrees": [11.14, 8.499, 18.812, 90.0, 121.484, 90.0], "fractional_sites": "Cu 0.6376 0.9176 0.0270; O 0.4946 0.0465 0.9340; N 0.9356 0.8755 0.1038; N 0.8184 0.6553 0.0546; C 0.8041 0.8122 0.0632; C 0.0549 0.0385 0.2313; C 0.0352 0.1296 0.0972; C 0.6837 0.5346 0.9145; C 0.7059 0.3966 0.0404; C 0.3892 0.8857 0.8100; C 0.3608 0.1793 0.8020; C 0.5977 0.0594 0.8494; C 0.0464 0.7559 0.1314; C 0.9626 0.6150 0.0776; C 0.9661 0.0363 0.1359; C 0.6981 0.5547 0.9995; C 0.4610 0.0428 0.8502; H 0.0053 0.9670 0.2580; H 0.0669 0.1596 0.2548; H 0.1619 0.9926 0.2548; H 0.1354 0.0755 0.1117; H 0.0592 0.2504 0.1221; H 0.9651 0.1349 0.0289; H 0.6844 0.6500 0.8880; H 0.5843 0.4745 0.8707; H 0.7702 0.4627 0.9193; H 0.8011 0.3311 0.0540; H 0.6151 0.3213 0.9989; H 0.7085 0.4133 0.0993; H 0.3599 0.8774 0.7442; H 0.4603 0.7871 0.8448; H 0.2935 0.8731 0.8132; H 0.4083 0.2921 0.8330; H 0.3361 0.1854 0.7371; H 0.2621 0.1649 0.8017; H 0.6704 0.9643 0.8875; H 0.5789 0.0534 0.7857; H 0.6484 0.1728 0.8776; H 0.0946 0.7307 0.1985; H 0.1309 0.7934 0.1212; H 0.9697 0.6062 0.0211; H 0.9977 0.5026 0.1115; H 0.8615 0.0874 0.1153; H 0.6058 0.6211 0.9906"}, "gas": {"Cu2(C9H18N2)2(OtBu)2": {"search": "The learned potential OrbMol-v2 relaxed 40 shaken starts, with any groups turned, and no other isomer tried. DFT relaxed the shape that it has in the crystal's start, and the potential's lowest. They ended within 0.3 kJ/mol.", "ligand_atoms_at_bonding_distance": "Cu has 1 C and 2 O (×2)", "dipole_D": 0.0, "structure_Å": "Cu -1.077 0.016 1.054; Cu 1.077 -0.016 -1.054; O -0.855 -0.354 -0.869; O 0.855 0.354 0.869; N -3.081 -1.043 2.809; N -2.859 1.129 3.004; N 3.081 1.043 -2.809; N 2.859 -1.129 -3.004; C -2.390 0.034 2.339; C 2.390 -0.034 -2.339; C -1.781 -2.990 3.624; C -3.878 -3.301 2.222; C -3.617 3.068 1.659; C -2.256 3.389 3.781; C 1.781 2.990 -3.624; C 3.878 3.301 -2.222; C 2.256 -3.389 -3.781; C 3.617 -3.068 -1.659; C -2.179 1.123 -2.243; C -1.314 -1.070 -3.121; C -3.108 -1.045 -1.365; C 2.179 -1.123 2.243; C 1.314 1.070 3.121; C 3.108 1.045 1.365; C -3.893 -0.698 3.983; C -4.055 0.812 3.795; C 3.893 0.698 -3.983; C 4.055 -0.812 -3.795; C -2.668 -2.416 2.515; C -2.536 2.490 2.577; C 2.668 2.416 -2.515; C 2.536 -2.490 -2.577; C -1.848 -0.335 -1.883; C 1.848 0.335 1.883; H -0.924 -2.326 3.814; H -1.394 -3.977 3.329; H -2.342 -3.120 4.564; H -4.511 -3.431 3.115; H -3.546 -4.301 1.905; H -4.491 -2.867 1.418; H -3.798 2.394 0.807; H -3.299 4.045 1.264; H -4.567 3.219 2.197; H -3.160 3.542 4.393; H -1.917 4.380 3.442; H -1.471 2.953 4.417; H 0.924 2.326 -3.814; H 1.394 3.977 -3.329; H 2.342 3.120 -4.564; H 4.511 3.431 -3.115; H 3.546 4.301 -1.905; H 4.491 2.867 -1.418; H 3.160 -3.542 -4.393; H 1.917 -4.380 -3.442; H 1.471 -2.953 -4.417; H 3.798 -2.394 -0.807; H 3.299 -4.045 -1.264; H 4.567 -3.219 -2.197; H -2.949 1.194 -3.031; H -2.541 1.651 -1.346; H -1.267 1.632 -2.593; H -1.069 -2.113 -2.858; H -2.053 -1.079 -3.940; H -0.392 -0.582 -3.478; H -3.477 -0.537 -0.459; H -3.910 -1.053 -2.122; H -2.865 -2.087 -1.100; H 2.949 -1.194 3.031; H 2.541 -1.651 1.346; H 1.267 -1.632 2.593; H 1.069 2.113 2.858; H 2.053 1.079 3.940; H 0.392 0.582 3.478; H 3.477 0.537 0.459; H 3.910 1.052 2.122; H 2.865 2.087 1.100; H -3.347 -0.928 4.919; H -4.852 -1.234 3.995; H -4.976 1.048 3.226; H -4.080 1.363 4.746; H 3.347 0.928 -4.919; H 4.852 1.234 -3.995; H 4.976 -1.048 -3.226; H 4.080 -1.363 -4.746; H -2.062 -2.321 1.596; H -1.605 2.373 1.994; H 2.062 2.321 -1.596; H 1.605 -2.373 -1.994"}, "CuC13H27N2O (the monomer)": {"search": "The learned potential OrbMol-v2 relaxed 40 shaken starts, with its groups turned and its ligands swung about the metal. DFT relaxed the shape that it has in the crystal's start, and the potential's lowest. They ended within 0.3 kJ/mol. A longer search with the potential, from another seed, then proposed a form. DFT relaxed that, which gained under 0.3 kJ/mol, if anything.", "net_unpaired_electrons": 0, "ligand_atoms_at_bonding_distance": "Cu has 1 C and 1 O", "dipole_D": 8.09, "structure_Å": "Cu -0.351 0.217 -0.674; O -1.400 0.936 -1.927; N 0.918 -0.278 1.836; N 1.567 -1.679 0.279; C 0.766 -0.615 0.531; C -1.176 -0.088 3.151; C 0.765 1.509 3.530; C 3.144 -1.531 -1.627; C 1.877 -3.677 -1.134; C -1.695 3.243 -1.235; C -3.427 1.496 -0.714; C -3.033 2.207 -3.092; C 1.706 -1.285 2.563; C 2.453 -1.970 1.417; C 0.009 0.648 2.519; C 1.855 -2.150 -1.080; C -2.366 1.951 -1.731; H -1.705 -0.685 2.393; H -1.886 0.635 3.578; H -0.850 -0.755 3.965; H 1.139 0.908 4.375; H 0.093 2.275 3.944; H 1.618 2.015 3.054; H 3.095 -0.433 -1.581; H 3.288 -1.826 -2.677; H 4.028 -1.870 -1.063; H 2.724 -4.091 -0.564; H 1.986 -4.013 -2.175; H 0.943 -4.097 -0.730; H -2.418 4.070 -1.128; H -0.910 3.549 -1.943; H -1.221 3.066 -0.254; H -3.881 0.551 -1.049; H -4.225 2.247 -0.584; H -2.952 1.318 0.267; H -2.272 2.517 -3.824; H -3.805 2.991 -3.029; H -3.500 1.279 -3.455; H 1.035 -1.992 3.089; H 2.379 -0.827 3.300; H 3.449 -1.516 1.255; H 2.580 -3.050 1.572; H -0.373 1.296 1.711; H 1.006 -1.783 -1.682"}}}, "run_times": ["r²SCAN single point on a molecule, to choose its spin, in VASP (88 atoms): 88 s on 32 vCPUs (AMD EPYC).", "rev-vdW-DF2 relaxation of a crystal and its cell in VASP (176 atoms): 2,074 s on 16 vCPUs (AMD EPYC).", "single points on a crystal, up to r²SCAN+rVV10, in VASP (176 atoms): 790 s on 16 vCPUs (AMD EPYC).", "single points on a crystal, up to PBE0, in VASP (176 atoms): 4,550 s on 16 vCPUs (AMD EPYC).", "rev-vdW-DF2 single point on a molecule in its crystal's shape, in VASP (88 atoms): 175 s on 32 vCPUs (AMD EPYC).", "a search of a molecule's shapes, with the learned potential OrbMol-v2, 4 runs (44 to 88 atoms): 55 to 430 s each on 8 vCPUs (AMD EPYC, Intel Xeon).", "rev-vdW-DF2 relaxation of a molecule in VASP, 2 runs (88 atoms): 780 to 1,473 s each on 32 vCPUs (AMD EPYC).", "single points on a molecule, up to r²SCAN+rVV10, in VASP (88 atoms): 561 s on 32 vCPUs (AMD EPYC).", "single points on a molecule, up to PBE0, in VASP (88 atoms): 882 s on 32 vCPUs (AMD EPYC).", "r²SCAN single point on a molecule, to choose its spin, in VASP, 2 runs (44 atoms): 55 to 128 s each on 16 vCPUs (Intel Xeon).", "rev-vdW-DF2 relaxation of a molecule in VASP, 3 runs (44 atoms): 1,058 to 3,658 s each on 16 vCPUs (AMD EPYC, Intel Xeon).", "single points on a molecule, up to r²SCAN+rVV10, in VASP (44 atoms): 385 s on 16 vCPUs (AMD EPYC).", "single points on a molecule, up to PBE0, in VASP (44 atoms): 247 s on 16 vCPUs (AMD EPYC)."]}